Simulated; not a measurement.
{"material": "amorphous SiO₂/largely crystalline HfO₂ with an oxide layer of 50% Gd and 50% Ho", "family": "dipole layers between amorphous silica and largely crystalline hafnia", "design": {"dopant": "Ho", "codopant": "Gd", "share": 50}, "added_cations_1e14_per_cm2": {"Gd": 3.63, "Ho": 3.63}, "method": "Learned potentials made this structure. NEP89 quenched the two films, and PET-MAD relaxed them, and then, with every mass set to 25 u, melted the middle of the stack at 5000 K, held it at 3200 K for 4.5 ps, cooled it to 1400 K in 9 ps and then to 100 K, and relaxed it. r²SCAN in VASP at 420 eV (PAW, Γ point, dipole correction) then relaxed it for up to 12 steps, towards 0.12 eV/Å. Atoms tagged 0 stayed where the potentials put them, and those tagged 2 moved as one body. A threshold shift is the vacuum step of a blank, which is the same stack with a layer of HfO₂, less this stack's. The learned potential is poor for open 4f shells, so it melted Y in place of Gd, and only the DFT relaxation tells the two apart. There Gd is trivalent, with its 4f electrons held in the core, so their levels are left out of the gap. The learned potential is poor for open 4f shells, so it melted Y in place of Ho, and only the DFT relaxation tells the two apart. There Ho is trivalent, with its 4f electrons held in the core, so their levels are left out of the gap. Our DFT code has no PAW file of Eu, Gd or Yb with 4f in the core, so VASP calculated these cells. The undoped ones are our DFT code's.", "check_against_measurements": "This method missed its check: for six elements, differences between mean shifts were 0.32 V off, where 0.25 was allowed and predicting no change gives 0.44. That supports a large change's direction, and not its size. The other quantities are unchecked. Measured with Gd alone, in other stacks: about −0.35 V from a cap of unknown dose, though +0.11 V without the gate's silicon overlayer (Caraveo-Frescas et al., Applied Physics Letters, 2012). No measured shift was compared for Ho.", "limits": "There is no silicon channel, gate metal or fixed charge, and the layer was put at the interface by hand. The potentials have no explicit long-range electrostatics. PET-MAD's energies favour large dipoles more than r²SCAN's do, so it probably exaggerates differences between layers. The slab's free faces can set its gap. The melt's height is fixed by an assumed volume for each oxide, which the added thickness mostly repeats.", "note": "This is one small glass. Its step scatters from glass to glass by 0.6 to 1.2 V, depending on the layer, so only the mean of many is a prediction. A state's shares are of its weight inside VASP's PAW spheres, and another division would give other shares.", "caution": "Some of these results are doubtful; see the notes after them.", "zero_of_the_shifts": "The blank only adds HfO₂ to HfO₂, which should shift nothing, yet its vacuum step lies 0.26 ± 0.05 V from that of the stack with no layer, for an unknown cause. So the zero of these shifts is unsure by about that much, and those from the blank were mostly more negative than the measured ones.", "threshold_shift_of_all_cells_V": {"mean": -0.358, "standard_error": 0.07, "cells": 127, "mean_from_the_stack_with_no_layer": -0.099}, "r2SCAN": {"vacuum_step_hafnia_less_silica_eV": -1.724, "slab_gap_eV": 3.574, "highest_filled_state_shares": {"O": 0.9, "Si": 0.0, "Hf": 0.02, "Gd": 0.05, "Ho": 0.02}, "lowest_empty_state_shares": {"O": 0.2, "Si": 0.0, "Hf": 0.8, "Gd": 0.0, "Ho": 0.0}, "threshold_shift_V": -0.106, "largest_force_left_eV_per_angstrom": 0.263, "dopants": {"Gd": {"effective_coordination_number": 4.82, "oxygen_bond_angstrom": 2.284, "share_of_its_oxygens_on_Si": 0.35, "share_of_its_oxygens_on_Hf": 0.65}, "Ho": {"effective_coordination_number": 5.11, "oxygen_bond_angstrom": 2.218, "share_of_its_oxygens_on_Si": 0.4, "share_of_its_oxygens_on_Hf": 0.6}}, "Si_O_Si_bridges": 42, "oxygens_on_one_Si": 12, "O_O_bonds": 0}, "structure_from_the_learned_potentials": {"cell_angstrom": [10.5, 10.5, 29.0], "elements": "O O Si O O Si O O O O Si Si O Si O O Si Si Si O Si O O O Si Si O O O O Si Si O O O O Si O O O O O Si O Si Si O Si O O O O Si O O O O O O O O Si O Si Si Si O O Si O O O O O Hf O O O O O O Hf Hf Hf Hf O Hf Hf O O O O O O O Hf O Hf O O O O O O Hf O Hf Hf O O Hf O Hf O O O O O Hf Hf Hf O O Hf O O O Hf O O O Hf Hf O O Hf O O O O Hf Hf O O O O Gd O Ho O O O O Gd Ho O Gd O O Gd Ho O Ho O", "tags": "10011100110111100111001010010100011010000001010000110001011001111111010121122121211112211111222221211221122211222122111111112222111221221211222211111111111111111111", "positions_angstrom": [[10.162, 3.336, 12.104], [4.109, 6.675, 7.274], [1.584, 4.051, 7.798], [8.868, 1.344, 10.826], [7.07, 5.451, 10.984], [2.147, 2.892, 10.346], [2.352, 7.379, 5.521], [8.678, 5.124, 7.415], [3.302, 1.99, 9.739], [9.036, 3.522, 9.558], [1.629, 8.667, 6.242], [7.847, 6.392, 12.052], [0.254, 7.78, 13.027], [1.735, 8.594, 9.464], [6.91, 0.312, 12.048], [1.655, 8.47, 7.868], [7.398, 9.168, 8.331], [3.178, 6.993, 11.299], [8.162, 10.456, 11.139], [3.275, 2.001, 17.38], [3.836, 0.393, 6.099], [2.869, 3.189, 7.33], [2.484, 5.894, 12.272], [0.127, 3.354, 7.633], [2.494, 3.412, 16.96], [7.943, 5.652, 6.051], [7.91, 9.407, 5.231], [0.383, 8.761, 10.353], [6.96, 10.434, 7.41], [2.351, 7.169, 9.905], [5.672, 6.67, 7.694], [6.789, 10.482, 5.79], [5.194, 10.15, 5.549], [2.586, 9.947, 9.643], [3.061, 8.42, 12.007], [5.534, 3.272, 6.456], [10.055, 8.325, 11.681], [0.074, 8.82, 5.754], [6.182, 8.06, 8.39], [6.534, 6.389, 6.363], [7.602, 4.289, 5.178], [2.514, 9.981, 5.847], [3.943, 3.288, 6.1], [4.934, 0.147, 10.378], [9.007, 8.393, 5.956], [5.316, 0.46, 11.953], [3.984, 0.674, 7.705], [2.973, 6.073, 6.268], [8.116, 2.613, 7.081], [3.692, 1.853, 5.346], [0.774, 2.04, 10.255], [1.846, 4.212, 9.426], [9.042, 3.619, 7.929], [3.614, 4.779, 5.446], [7.008, 1.477, 5.145], [4.683, 6.595, 10.802], [8.846, 6.849, 5.404], [2.661, 3.256, 11.871], [8.474, 5.423, 13.193], [8.65, 8.45, 7.555], [5.913, 5.393, 8.662], [3.734, 0.511, 9.317], [4.937, 1.982, 12.336], [9.813, 2.617, 10.688], [4.312, 3.451, 12.116], [5.627, 5.388, 10.284], [9.218, 6.951, 11.243], [4.901, 4.01, 10.703], [7.038, 2.917, 5.915], [7.801, 9.645, 9.794], [1.665, 5.462, 7.02], [4.756, 4.361, 13.372], [0.463, 6.032, 23.848], [1.818, 3.919, 18.431], [1.798, 5.126, 19.951], [8.103, 7.773, 21.84], [5.383, 0.778, 22.035], [9.733, 2.686, 20.224], [8.148, 2.522, 23.794], [0.03, 8.884, 17.141], [0.458, 2.532, 23.854], [2.947, 9.391, 13.728], [3.44, 7.944, 19.488], [8.32, 4.161, 19.708], [7.897, 6.128, 17.213], [0.456, 9.535, 23.855], [6.856, 4.273, 23.421], [6.845, 7.921, 19.762], [9.806, 9.414, 20.201], [1.174, 0.931, 18.66], [2.723, 9.439, 18.173], [6.777, 5.857, 15.654], [8.103, 4.271, 21.836], [8.148, 9.518, 23.8], [5.382, 4.278, 22.031], [1.605, 7.783, 23.426], [0.133, 0.78, 22.037], [3.205, 0.812, 19.14], [2.853, 7.789, 21.839], [4.287, 2.136, 20.226], [5.902, 2.449, 15.542], [8.103, 0.77, 21.842], [5.382, 7.781, 22.033], [6.992, 9.817, 20.025], [6.105, 1.066, 19.968], [0.131, 7.783, 22.039], [4.267, 2.529, 22.32], [6.854, 7.774, 23.424], [7.426, 5.945, 19.356], [4.155, 7.668, 14.534], [1.603, 0.783, 23.429], [8.152, 6.017, 23.794], [9.519, 2.527, 22.323], [1.677, 0.358, 13.308], [5.706, 2.526, 23.848], [2.899, 9.534, 23.799], [0.913, 5.778, 14.598], [8.819, 1.025, 18.05], [5.034, 0.909, 16.244], [10.467, 7.471, 15.257], [1.556, 10.138, 16.573], [3.332, 0.061, 15.532], [5.171, 0.626, 18.26], [9.968, 0.788, 19.587], [2.854, 4.281, 21.835], [2.904, 6.033, 23.79], [2.901, 2.536, 23.797], [9.521, 6.027, 22.322], [1.736, 6.891, 18.993], [9.82, 6.371, 16.901], [1.63, 8.632, 15.223], [9.517, 9.53, 22.326], [6.852, 0.773, 23.426], [8.001, 8.077, 18.099], [5.71, 6.027, 23.845], [4.271, 6.03, 22.317], [4.099, 9.72, 20.284], [0.133, 4.278, 22.037], [3.663, 5.986, 20.262], [10.129, 5.67, 20.115], [1.608, 4.28, 23.424], [4.266, 9.53, 22.324], [5.706, 9.526, 23.852], [2.854, 0.787, 21.842], [8.422, 4.199, 17.697], [6.944, 7.584, 12.559], [0.446, 1.92, 13.952], [7.023, 2.732, 19.769], [0.238, 5.494, 12.588], [6.425, 10.014, 15.847], [9.137, 9.582, 12.07], [10.425, 0.646, 15.78], [5.215, 7.669, 18.756], [6.993, 3.973, 14.486], [3.255, 5.731, 14.492], [4.838, 10.036, 13.191], [8.501, 9.847, 16.582], [8.595, 8.204, 15.146], [1.291, 2.958, 15.922], [6.239, 8.265, 14.409], [9.75, 2.696, 16.758], [3.366, 4.567, 16.315], [10.22, 7.631, 18.898], [8.944, 2.895, 14.859]]}, "structure_after_r2SCAN": {"cell_angstrom": [10.5, 10.5, 29.0], "elements": "O O Si O O Si O O O O Si Si O Si O O Si Si Si O Si O O O Si Si O O O O Si Si O O O O Si O O O O O Si O Si Si O Si O O O O Si O O O O O O O O Si O Si Si Si O O Si O O O O O Hf O O O O O O Hf Hf Hf Hf O Hf Hf O O O O O O O Hf O Hf O O O O O O Hf O Hf Hf O O Hf O Hf O O O O O Hf Hf Hf O O Hf O O O Hf O O O Hf Hf O O Hf O O O O Hf Hf O O O O Gd O Ho O O O O Gd Ho O Gd O O Gd Ho O Ho O", "tags": "10011100110111100111001010010100011010000001010000110001011001111111010121122121211112211111222221211221122211222122111111112222111221221211222211111111111111111111", "positions_angstrom": [[10.169, 3.414, 12.023], [4.109, 6.675, 7.274], [1.584, 4.051, 7.798], [8.772, 1.407, 10.915], [7.035, 5.386, 11.015], [2.081, 2.819, 10.333], [2.352, 7.379, 5.521], [8.678, 5.124, 7.415], [3.231, 1.91, 9.744], [8.99, 3.522, 9.543], [1.629, 8.667, 6.242], [7.832, 6.417, 11.988], [0.207, 7.78, 12.998], [1.775, 8.53, 9.454], [6.893, 0.223, 12.094], [1.655, 8.47, 7.868], [7.398, 9.168, 8.331], [3.107, 6.86, 11.207], [8.144, 10.46, 11.149], [3.179, 2.037, 17.14], [3.836, 0.393, 6.099], [2.869, 3.189, 7.33], [2.39, 5.768, 12.166], [0.127, 3.354, 7.633], [2.443, 3.472, 16.771], [7.943, 5.652, 6.051], [7.91, 9.407, 5.231], [0.421, 8.727, 10.328], [6.96, 10.434, 7.41], [2.324, 7.046, 9.794], [5.672, 6.67, 7.694], [6.789, 10.482, 5.79], [5.194, 10.15, 5.549], [2.69, 9.835, 9.654], [2.937, 8.29, 11.894], [5.534, 3.272, 6.456], [10.055, 8.328, 11.628], [0.074, 8.82, 5.754], [6.182, 8.06, 8.39], [6.534, 6.389, 6.363], [7.602, 4.289, 5.178], [2.514, 9.981, 5.847], [3.943, 3.288, 6.1], [5.014, 0.172, 10.3], [9.007, 8.393, 5.956], [5.309, 0.406, 11.9], [3.984, 0.674, 7.705], [2.973, 6.073, 6.268], [8.116, 2.613, 7.081], [3.692, 1.853, 5.346], [0.693, 1.982, 10.241], [1.828, 4.159, 9.436], [9.042, 3.619, 7.929], [3.614, 4.779, 5.446], [7.008, 1.477, 5.145], [4.637, 6.492, 10.796], [8.846, 6.849, 5.404], [2.616, 3.144, 11.87], [8.476, 5.51, 13.17], [8.65, 8.45, 7.555], [5.913, 5.393, 8.662], [3.753, 0.47, 9.3], [4.918, 1.917, 12.326], [9.757, 2.632, 10.669], [4.274, 3.368, 12.068], [5.608, 5.312, 10.271], [9.204, 6.964, 11.173], [4.88, 3.918, 10.657], [7.038, 2.917, 5.915], [7.824, 9.674, 9.782], [1.665, 5.462, 7.02], [4.683, 4.321, 13.302], [0.452, 6.214, 23.504], [1.761, 4.0, 18.226], [1.769, 5.29, 19.669], [8.092, 7.956, 21.495], [5.372, 0.96, 21.69], [9.686, 2.884, 19.894], [8.137, 2.704, 23.45], [-0.019, 9.001, 16.92], [0.447, 2.715, 23.509], [2.862, 9.322, 13.565], [3.418, 8.086, 19.191], [8.283, 4.363, 19.332], [7.922, 6.399, 16.876], [0.445, 9.717, 23.51], [6.844, 4.455, 23.077], [6.824, 8.096, 19.476], [9.754, 9.612, 19.909], [1.116, 1.037, 18.453], [2.667, 9.573, 17.945], [6.609, 5.98, 15.468], [8.092, 4.453, 21.492], [8.137, 9.701, 23.456], [5.372, 4.46, 21.687], [1.594, 7.966, 23.081], [0.122, 0.962, 21.693], [3.143, 0.941, 18.922], [2.842, 7.972, 21.494], [4.274, 2.311, 19.911], [5.858, 2.436, 15.388], [8.092, 0.952, 21.497], [5.372, 7.963, 21.689], [6.936, 9.992, 19.738], [6.082, 1.253, 19.631], [0.12, 7.965, 21.694], [4.256, 2.711, 21.976], [6.843, 7.956, 23.08], [7.401, 6.136, 18.988], [4.018, 7.612, 14.392], [1.592, 0.965, 23.084], [8.142, 6.2, 23.45], [9.508, 2.71, 21.979], [1.585, 0.238, 13.063], [5.696, 2.708, 23.504], [2.888, 9.717, 23.455], [0.904, 5.804, 14.536], [8.763, 1.163, 17.752], [4.958, 0.897, 16.002], [10.503, 7.477, 15.187], [1.52, 10.229, 16.375], [3.236, 0.127, 15.279], [5.108, 0.732, 17.996], [9.885, 0.978, 19.307], [2.843, 4.463, 21.491], [2.893, 6.215, 23.445], [2.89, 2.718, 23.453], [9.51, 6.209, 21.978], [1.704, 7.035, 18.733], [9.91, 6.445, 16.841], [1.625, 8.652, 15.119], [9.506, 9.712, 21.982], [6.841, 0.955, 23.082], [8.012, 8.278, 17.868], [5.699, 6.209, 23.501], [4.26, 6.212, 21.973], [4.065, 9.864, 19.985], [0.122, 4.46, 21.693], [3.655, 6.141, 19.943], [10.06, 5.848, 19.835], [1.597, 4.463, 23.079], [4.255, 9.712, 21.98], [5.694, 9.708, 23.508], [2.843, 0.969, 21.498], [8.371, 4.382, 17.32], [6.928, 7.638, 12.419], [0.529, 1.925, 13.709], [7.008, 2.914, 19.432], [0.175, 5.505, 12.562], [6.347, 10.012, 15.605], [9.176, 9.608, 12.035], [10.422, 0.732, 15.547], [5.197, 7.867, 18.471], [6.929, 4.016, 14.382], [3.193, 5.685, 14.367], [4.73, 9.934, 13.037], [8.468, 9.977, 16.271], [8.507, 7.966, 15.196], [1.258, 3.071, 15.694], [6.129, 8.133, 14.328], [9.69, 2.827, 16.471], [3.355, 4.634, 16.206], [10.197, 7.796, 18.699], [8.883, 2.899, 14.613]]}, "notes_on_the_results": {"known_limit": "Where our DFT code holds a lanthanide's 4f shell in the core, it uses pslibrary's PAW files with an added f projector. That projector was set by agreement with VASP, so a repeat in VASP isn't wholly independent. "}, "run_times": ["melt and quench of 2 cells with the learned potential PET-MAD, 64 runs (164 atoms): 2,110 to 5,670 s each on 4 vCPUs (AMD EPYC, Intel Xeon).", "r²SCAN relaxation in VASP, 128 runs (164 atoms): 1,532 to 10,243 s each on 16 vCPUs (AMD EPYC, Intel Xeon).", "HSE06 single point in VASP, 4 runs (164 atoms): 1,679 to 2,540 s each on 16 vCPUs (AMD EPYC, Intel Xeon)."]}